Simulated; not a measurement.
{"formula": "NiGaCr4S8", "space_group": "F-43m", "property": "Raman spectrum", "method": {"name": "harmonic modes at Γ, from force constants by displacements in r²SCAN", "program": "The DFT code, with our own scripts for the modes and their symmetries", "known_error": "In our tests on 11 magnets with a gap, ten of them with a U, half of 62 measured Raman lines were met within 1.2%, and nine in ten within 3.8%."}, "notes": ["Only a few kinds of bond are examined in naming a mode's motion, so it may also stretch others.", "The magnetic order has less symmetry than the atoms, and the modes are averaged over its domains, so any splitting that it causes is left out.", "Scattering by magnons is left out.", "The remaining notes are on the crystal's structure and ground state.", "r²SCAN's large moments can open a gap in a chalcogenide or pnictide of Fe, Co or Ni that is really a metal, as FeSe is, though a real gap may also be over twice as wide.", "r²SCAN can choose the wrong magnetic order, or give one to a crystal that really has none."], "caution": "The crystal's structure or ground state is in some doubt; see the notes after the results.", "structure": {"cell": {"a": 9.891}, "sites": [["Ni", "4a", 0, 0, 0], ["Ga", "4c", 0.25, 0.25, 0.25], ["Cr", "16e", 0.6306, 0.6306, 0.6306], ["S", "16e", 0.384, 0.384, 0.384], ["S", "16e", 0.87, 0.87, 0.87]], "relaxed_in": "r²SCAN", "starting_structure": "a guess, made by putting other elements into another crystal's structure, and relaxing or resizing it with learned potentials"}, "values": {"lines_allowed_by_symmetry": 13, "strongest_line_cm-1": null, "strongest_line_percent_of_area": null, "strongest_line_efficiency_1e-9_per_cm_per_sr": null, "total_efficiency_1e-9_per_cm_per_sr": null, "lines": [{"frequency_cm-1": 133, "symmetry": "T2", "kinetic_energy_and_motion": "Ga 42%, Cr 29%, S 27%"}, {"frequency_cm-1": 145, "symmetry": "T2", "kinetic_energy_and_motion": "Ni 62%, S 18%, Ga 15%"}, {"frequency_cm-1": 204, "symmetry": "E", "kinetic_energy_and_motion": "Cr 81%, S 19%"}, {"frequency_cm-1": 247, "symmetry": "T2", "kinetic_energy_and_motion": "Cr 50%, Ni 23%, S 18%"}, {"frequency_cm-1": 258, "symmetry": "E", "kinetic_energy_and_motion": "S 99%"}, {"frequency_cm-1": 271, "symmetry": "A1", "kinetic_energy_and_motion": "Cr 86%"}, {"frequency_cm-1": 300, "symmetry": "T2", "kinetic_energy_and_motion": "S 88%"}, {"frequency_cm-1": 317, "symmetry": "E", "kinetic_energy_and_motion": "S 82%, Cr 18%"}, {"frequency_cm-1": 329, "symmetry": "T2", "kinetic_energy_and_motion": "S 52%, Cr 48%"}, {"frequency_cm-1": 353, "symmetry": "T2", "kinetic_energy_and_motion": "S 86%; stretches Ga–S"}, {"frequency_cm-1": 382, "symmetry": "A1", "kinetic_energy_and_motion": "S 93%; stretches Ga–S"}, {"frequency_cm-1": 394, "symmetry": "T2", "kinetic_energy_and_motion": "S 68%, Cr 29%; stretches Ni–S"}, {"frequency_cm-1": 396, "symmetry": "A1", "kinetic_energy_and_motion": "S 93%; stretches Ni–S"}], "optical_modes_by_where_symmetry_allows_them": {"Raman": "3A1 + 3E", "Raman and infrared": "7T2", "neither Raman nor infrared": "3T1"}}, "ground_state": {"method": "r²SCAN", "program": "dft", "energy_above_hull_meV_per_atom": 0, "magnetic_order": "antiferromagnetic"}, "notes_on_the_results": {"notes": ["The lines' areas aren't calculated. The DFT code gives a magnet's only in a GGA, and in PBEsol without a U this one has no gap, or almost none.", "A separate calculation of its harmonic spectrum, by frozen waves, found no imaginary mode at its own wavevectors.", "The remaining notes are on the crystal's structure and ground state.", "In its magnetic order, a distortion strains the crystal by up to 2.0% and shifts atoms by up to 0.08 Å, which is averaged out in the structure that is given."]}, "run_times": {"this_property": ["r²SCAN finite-difference Γ-point phonons with their ground state (28 atoms, 96 k-points, spin-polarised): 17 min on 16 vCPUs (AMD EPYC).", "PBEsol single point (28 atoms, 36 k-points, spin-polarised): 28 s on 4 vCPUs (Intel Xeon).", "Together these used 4.6 vCPU-hours."]}}